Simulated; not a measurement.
{"formula": "Ba3ZnPtO6", "space_group": "R-3c", "property": "point defect", "of": {"defect": "O vacancy"}, "method": {"name": "DD-RSH-CAM supercell at one k-point, with the atoms held where r²SCAN left them after a search in PBEsol, and corrected for its size", "program": "VASP 6.6.1, with our DFT code for the band gap and the permittivities, and pydefect 0.10.1 for the correction", "known_error": "Seven anion vacancies' levels were 0.2 eV from measured ones on average."}, "notes": ["Charges from +2 to 0 were calculated, in a supercell of 66 atoms whose images lie 10.1 Å apart. There, at one mean-value k-point, away from Γ, VASP relaxed six defect structures with PBEsol, and then, with r²SCAN, the best at each charge that the defect held. A relaxation stops, often at its first step in the second functional, once it is predicted to gain under 4 meV more in the first or 8 meV in the second, and that gain is counted. One that runs out of steps may have up to 50 meV left. The size correction (after Kumagai and Oba) uses a static permittivity of 15.1 to 15.2 by axis.", "The remaining notes are on the crystal's structure and ground state.", "In our tests on compounds of Rh, Ir, Pd, Pt or Au with oxygen or a halogen, the gap in r²SCAN was typically 30 to 50% narrower than HSE06's, which may itself be too wide.", "With spin–orbit coupling a gap in r²SCAN is usually too narrow, so it needn't be nearer the real one than the gap without."], "caution": "Some of these results are doubtful; see the notes after them.", "values": {"host_band_gap_eV": 5.54, "stable_charges": [2, 1, 0], "further_charges_may_be_stable": true, "transition_levels": [{"charges": "+2/+1", "above_valence_band_eV": 1.16, "below_conduction_band_eV": 4.38}, {"charges": "+1/0", "above_valence_band_eV": 2.18, "below_conduction_band_eV": 3.35}]}, "structure": {"cell": {"a": 10.118, "c": 11.49}, "sites": [["Ba", "18e", 0.3621, 0, 0.25], ["Zn", "6a", 0, 0, 0.25], ["Pt", "6b", 0, 0, 0], ["O", "36f", 0.0161, 0.1619, 0.3856]], "relaxed_in": "r²SCAN", "starting_structure": "a guess, made by putting other elements into another crystal's structure, and relaxing or resizing it with learned potentials"}, "ground_state": {"method": "r²SCAN", "program": "our DFT code", "energy_above_hull_meV_per_atom": 0, "magnetic_order": "none"}, "notes_on_the_results": {"notes": ["VASP then ran DD-RSH-CAM on three of the defect's structures and on the perfect cell, with the atoms held. Those are the states that were stable in r²SCAN or might become so, and the hybrid hasn't tested any other charge. The valence-band top is the perfect cell's highest level, moved by r²SCAN's step from its k-point to the true top, and the gap of 5.5 eV is DD-RSH-CAM's by our DFT code. These values leave out spin–orbit coupling, which narrows the ground state's gap by 0.10 eV. DD-RSH-CAM's share of exact exchange falls from 100% at short range to 21% at long range, which is the inverse of the crystal's electronic permittivity, and is half way between at 0.3 Å. Where a band edge is made of d levels whose shell isn't full, DD-RSH-CAM's gap can be far too wide: by 1 to 3 eV in the monoxides from MnO to NiO (Liu et al., 2020, J. Phys.: Condens. Matter 32, 015502). In our tests it is 0.7 eV too wide in TiO₂, whose shell is empty, and in LiCoO₂, whose cobalt has no moment, it is 6.5 eV where HSE06 gives 4.2.", "As the Fermi level rises through the gap, the defect's charge goes from +2 to +1, then 0. (+2/+1) lies 1.16 eV above the valence-band top and 4.38 eV below the conduction-band bottom. (+1/0) lies 2.18 eV above the valence-band top and 3.35 eV below the conduction-band bottom. No negative state was found to be stable in the gap.", "Counting from the valence-band top, the study from r²SCAN's energies, in HSE06's gap of 4.3 eV, has (+2/+1) at 0.53 eV; (+1/0) at 1.36 eV. That puts (+2/+1) 3.78 eV and (+1/0) 2.96 eV below HSE06's conduction-band bottom.", "At a charge of +2, its nearest Pt (at first 2.04 Å away) moves about 0.05 Å outwards, and its nearest Zn (at first 2.21 Å away) moves about 0.25 Å outwards. At a charge of +1, with one unpaired electron and 88% of the atoms' spin on one O and one Pt, its nearest Pt (at first 2.04 Å away) moves about 0.1 Å inwards, and its nearest Zn (at first 2.21 Å away) moves about 0.25 Å outwards. At a charge of 0, its nearest Pt (at first 2.04 Å away) moves about 0.35 Å inwards, and its nearest Zn (at first 2.21 Å away) moves about 0.2 Å outwards.", "At a charge of +2, DD-RSH-CAM leaves a force of 0.7 eV/Å, net of any in the perfect cell, on an atom, so that state might gain up to some tenths of an eV by relaxing.", "No run was made at a negative charge, since the search stops where PBEsol shows no level of the defect's own for more electrons, so such a state isn't ruled out."]}, "run_times": {"this_property": ["Our DFT code, r²SCAN DFPT permittivity and Born charges with their ground state (22 atoms, 32 k-points, further k-points of its own for the field's response): 16 s on 16 vCPUs (AMD EPYC).", "Our DFT code, RPA@r²SCAN dielectric matrix at one q-point with its ground state (22 atoms, 4 k-points, 1,417 empty bands, 150 eV screening cutoff): 77 s on 16 vCPUs (Intel Xeon).", "Our DFT code, DD-RSH-CAM single point (22 atoms, 3×3×3 k-mesh): 31 s on 16 vCPUs (AMD EPYC).", "Our DFT code, DD-RSH-CAM's screened stand-in single point with band energies (22 atoms, 3×3×3 k-mesh, bands at 1 k-point): 52 s on 16 vCPUs (AMD EPYC).", "Our DFT code, r²SCAN single point (22 atoms, 32 k-points): 15 s on 4 vCPUs (Intel Xeon).", "Our DFT code, HSE06 single point with band energies (22 atoms, 3×3×3 k-mesh, bands at 1 k-point): 57 s on 16 vCPUs (Intel Xeon).", "Our DFT code, r²SCAN single point with band energies (22 atoms, 54 k-points, bands at 4 k-points): 23 s on 4 vCPUs (Intel Xeon).", "Our DFT code, r²SCAN DFPT Γ-point phonons, permittivity and Born charges with their ground state (22 atoms, 32 k-points, further k-points of its own for the field's response): 36 s on 16 vCPUs (AMD EPYC).", "pydefect, finite-size charge corrections, 8 runs: 1 to 3 s each on 4 vCPUs (AMD EPYC), summing to 17 s.", "Its runs, timed or not, include those on the perfect crystal, and the semilocal search for the defect's structures."]}}